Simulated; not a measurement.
{"formula": "La2BiCuS5", "space_group": "Pnma", "property": "Seebeck coefficient against doping and temperature", "of": {"carriers": "holes"}, "method": {"name": "Boltzmann equation at a constant relaxation time, on HSE06's bands with spin–orbit coupling, as our own script fitted them to its levels and r²SCAN's", "program": "The DFT code and BoltzTraP2 26.3.1", "known_error": "In our only tests with gaps over 1 eV in r²SCAN, on three oxides and TiCoSb, whose gaps reach 2.2 eV, it fell short of all 14 measured coefficients, typically by a third. Our checks add no k-points between the lines that a note describes, so a value can occasionally be off by several times what they show, above all where many bands cross near an edge, as in a supercell."}, "notes": ["Each mass is that of one parabolic band with as many holes and the same conductivity or Seebeck coefficient.", "The values without an axis are for grains of all orientations side by side.", "While one sign of carrier conducts, the coefficient depends on how the relaxation time changes with energy, and not on its length. The second set of values has scattering in proportion to the density of states, which in doped crystals missed measurements by more, nearly always falling short, and sometimes had the wrong sign.", "Doping only moves the Fermi level in the static crystal's bands, which is crude at 10²¹ per cm³. Phonon drag and polarons are left out, and whether the crystal can be so doped or so heated isn't calculated.", "The remaining notes are on the crystal's structure and ground state.", "r²SCAN puts Cu's and Ag's filled d levels too high, so such a compound's gap is typically 0.6 to 1.1 eV too narrow, and can close."], "values": {"net_doping_per_cm3": [1e+18, 1e+19, 1e+20, 1e+21], "seebeck_coefficient_microvolt_per_K": {"300 K": [460, 268, 127, 77], "600 K": [621, 425, 246, 108], "900 K": [695, 498, 305, 129]}, "seebeck_coefficient_with_scattering_by_density_of_states_microvolt_per_K": {"300 K": [392, 199, 37, 4], "600 K": [511, 315, 130, 36], "900 K": [592, 394, 203, 65]}, "seebeck_coefficient_by_axis_microvolt_per_K": {"a": {"300 K": [462, 271, 138, 88], "600 K": [638, 442, 264, 119], "900 K": [708, 510, 317, 134]}, "b": {"300 K": [476, 284, 139, 69], "600 K": [631, 435, 253, 109], "900 K": [703, 507, 313, 139]}, "c": {"300 K": [448, 255, 101, 57], "600 K": [583, 387, 206, 76], "900 K": [658, 460, 268, 101]}}, "conductivity_over_relaxation_time_1e18_per_ohm_m_s": {"300 K": [0.034, 0.33, 2.6, 13], "600 K": [0.019, 0.19, 1.7, 11], "900 K": [0.013, 0.13, 1.3, 9.6]}, "conductivity_over_relaxation_time_by_axis_1e18_per_ohm_m_s": {"a": {"300 K": [0.043, 0.42, 3.3, 20], "600 K": [0.027, 0.26, 2.4, 18], "900 K": [0.02, 0.2, 1.9, 16]}, "b": {"300 K": [0.024, 0.23, 2.1, 10], "600 K": [0.015, 0.15, 1.4, 9.1], "900 K": [0.011, 0.11, 1.0, 8.2]}, "c": {"300 K": [0.034, 0.33, 2.3, 7.3], "600 K": [0.016, 0.16, 1.3, 6.1], "900 K": [0.0092, 0.091, 0.84, 5.1]}}, "undoped_seebeck_coefficient_microvolt_per_K": {"900 K": -102}, "undoped_seebeck_coefficient_with_scattering_by_density_of_states_microvolt_per_K": {"900 K": 106}, "undoped_seebeck_coefficient_by_axis_microvolt_per_K": {"a": {"900 K": 345}, "b": {"900 K": -548}, "c": {"900 K": 350}}, "undoped_conductivity_over_relaxation_time_1e18_per_ohm_m_s": {"900 K": 0.0004}, "undoped_conductivity_over_relaxation_time_by_axis_1e18_per_ohm_m_s": {"a": {"900 K": 0.00042}, "b": {"900 K": 0.00061}, "c": {"900 K": 0.00019}}, "undoped_carriers_of_each_sign_per_cm3": {"900 K": 1.4e+16}, "fermi_level_below_the_valence_band_top_eV": {"300 K": [-0.07, -0.01, 0.08, 0.19], "600 K": [-0.23, -0.11, 0.01, 0.17], "900 K": [-0.43, -0.25, -0.07, 0.15]}, "conductivity_mass_in_electron_masses": {"300 K": [0.83, 0.86, 1.1, 2.2], "600 K": [1.5, 1.5, 1.7, 2.5], "900 K": [2.1, 2.1, 2.2, 2.9]}, "seebeck_mass_in_electron_masses": {"300 K": [0.77, 0.79, 1.0, 2.7], "600 K": [1.3, 1.4, 1.5, 2.0], "900 K": [1.6, 1.6, 1.6, 1.7]}, "highest_power_factor_over_relaxation_time_1e10_W_per_m_K2_s": {"300 K": 8.0, "600 K": 15, "900 K": 18}, "doping_at_that_power_factor_per_cm3": {"300 K": 7e+20, "600 K": 5e+20, "900 K": 5e+20}, "seebeck_coefficient_at_that_power_factor_microvolt_per_K": {"300 K": 90, "600 K": 148, "900 K": 176}, "with_a_coefficient_of_at_least_100_microvolt_per_K": {"highest_power_factor_over_relaxation_time_1e10_W_per_m_K2_s": {"300 K": 7.5}, "doping_at_that_power_factor_per_cm3": {"300 K": 5e+20}, "seebeck_coefficient_at_that_power_factor_microvolt_per_K": {"300 K": 100}}, "gap_of_these_bands_eV": 1.56}, "structure": {"cell": {"a": 12.06, "b": 3.998, "c": 17.075}, "sites": [["La", "4c", 0.0352, 0.25, 0.1733], ["La", "4c", 0.3741, 0.25, 0.0971], ["Bi", "4c", 0.2996, 0.25, 0.8629], ["Cu", "4c", 0.4099, 0.25, 0.4972], ["S", "4c", 0.0102, 0.25, 0.7017], ["S", "4c", 0.0854, 0.25, 0.9262], ["S", "4c", 0.106, 0.25, 0.4687], ["S", "4c", 0.2624, 0.25, 0.2655], ["S", "4c", 0.3087, 0.25, 0.6095]], "relaxed_in": "r²SCAN", "starting_structure": "a calculated one from the Materials Project"}, "ground_state": {"method": "r²SCAN", "program": "dft", "energy_above_hull_meV_per_atom": 0, "magnetic_order": "none"}, "notes_on_the_results": {"notes": ["The bands are r²SCAN's, corrected by a fit to HSE06's own levels at 34 k-points. Near the edges the fit misses a point that is left out of it by about 7 meV, on average.", "The bands have a gap of 1.56 eV, against a gap of 1.14 eV in r²SCAN with spin–orbit coupling. HSE06 places f bands only roughly, so these results would be unreliable if the narrow f bands of La lay near a band edge, which this calculation doesn't tell.", "The sums count the calculated bands' states within 1.2 eV of the band edges, with BoltzTraP2's limit on the Fermi function's argument (fd._FD_XMAX) set to 60. For the second set, our script finds the mean squared velocity at each energy in bins of 0.005 meV, on up to eight randomly shifted k-meshes.", "BoltzTraP2 interpolated the bands from 468 k-points that symmetry leaves distinct, and misses further points near the edges by about 2 meV. The crystal's lattice planes lie up to 17.1 Å apart, so each k-point near a band edge was put on a line of 16 across the zone, at right angles to those planes. As a check, the sums were repeated with lines of half as many, and with a Fourier series that is smoother from one line to the next, each time with other random shifts. That changes the given tables of Seebeck coefficients and conductivities by 5% or less, with a coefficient's size taken as at least 86 μV/K and at most 500.", "The undoped values hang on the gap, and the coefficient above all on the assumption that electrons and holes have the same relaxation time. At 900 K the two sets disagree even in its sign, so the bands alone don't settle it. At 900 K they hold only for a perfect crystal, since a real one's defects can outnumber so few carriers. At 300 and 600 K so few carriers cross the gap that they aren't given.", "The highest power factor is sought among the dopings of 10¹⁷ to 10²¹ per cm³ that give the coefficient the carriers' own sign, and leave the Fermi level within 0.5 eV of the gap. At 300 K its coefficient is under 100 μV/K in size, so the carriers' own conduction of heat would leave a poor thermoelectric."]}, "run_times": {"this_property": ["r²SCAN+SOC single point with band energies, 7 runs (36 atoms, 12 k-points): from 71 s (bands at 4 k-points) to 5.0 min (bands at 27 k-points) on 16 vCPUs (Intel Xeon), summing to 20 min.", "Gaussian-process model of a hybrid's correction to the bands, 3 runs: 1 to 2 s each on 4 vCPUs (AMD EPYC), summing to 5 s.", "HSE06+SOC single point with band energies, 5 runs (36 atoms, 6 k-points, bands at 6 k-points, light settings): 5.4 to 14 min each on 16 vCPUs, summing to 51 min.", "r²SCAN+SOC single point with band energies, 9 runs (36 atoms, 12 k-points): from 1.9 min (bands at 37 k-points) to 7.1 min (bands at 38 k-points) on 16 vCPUs (Intel Xeon), summing to 43 min.", "BoltzTraP2, band interpolation and Boltzmann transport, 3 runs (36 atoms, 21 bands): from 11 s (247 irreducible k-points) to 23 s (468 irreducible k-points) on 4 vCPUs (AMD EPYC), summing to 54 s.", "Together these used 30 vCPU-hours."]}}